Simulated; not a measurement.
{"formula": "Mn4GeC2As", "space_group": "P-6m2", "property": "altermagnetism and spin splitting", "method": {"name": "r²SCAN", "program": "dft", "known_error": "Its classing of a given order agreed with a second analysis for all 137 antiferromagnets in our tests, and r²SCAN overstated the largest splitting by 40% in the one metal that we set against photoemission (Yang et al., arXiv:2405.12575)."}, "notes": ["The remaining notes are on the crystal's structure and ground state.", "r²SCAN can give a metal moments that are too large, or that the real one lacks, and can choose the wrong order."], "values": {"is_altermagnet": true, "largest_spin_moment_within_a_sphere_μB": 2.25, "wave_type": "g", "mean_splitting_in_the_top_1_eV_of_filled_states_eV": 0.023, "mean_splitting_in_the_bottom_1_eV_of_empty_states_eV": 0.021, "largest_splitting_in_those_filled_states_eV": 0.194, "largest_spin_polarisation_of_a_current_percent": 0, "is_clearly_below_other_sorts_of_order": null, "best_other_order_less_best_altermagnet_meV_per_magnetic_atom": 4.0}, "structure": {"cell": {"a": 3.029, "c": 11.51}, "sites": [["Mn", "2g", 0, 0, 0.3417], ["Mn", "2h", "1/3", "2/3", 0.1653], ["Ge", "1a", 0, 0, 0], ["C", "2i", "2/3", "1/3", 0.2523], ["As", "1d", "1/3", "2/3", 0.5]], "relaxed_in": "r²SCAN", "starting_structure": "a calculated one from the Open Quantum Materials Database"}, "ground_state": {"method": "r²SCAN", "program": "dft", "energy_above_hull_meV_per_atom": 173, "magnetic_order": "antiferromagnetic"}, "notes_on_the_results": {"notes": ["In the calculated order, spins are opposed in all of the Mn1–Mn2 pairs at 2.68 Å and in none of the Mn1–Mn1 pairs at 3.03 Å. An element's sites are numbered as they come in the structure. The real crystal's pattern can be another.", "It is an altermagnet, of g-wave type. No translation or inversion takes one spin's atoms to the other's, but a sixfold rotoinversion does. So the two spins' bands are split, with a sign that changes across four surfaces through Γ. Of the orders that were searched, the best that isn't an altermagnet lies 4 meV per Mn higher. An order that alternates from cell to cell is no altermagnet. For each of the 3 distinct ways to double the cell, the one that is most like this order was also run, with no atom moved from this order's own relaxed structure. The lowest of those, which alternates across the (001) planes, lies 20 meV per Mn higher. The energy that is given for the best other order counts the lowest of the doubled cells too.", "The splittings leave out spin–orbit coupling, and are between each band and the same band of the other spin at its k-point. A mean splitting is over a mesh of 1,009 k-points that is skewed to keep off the planes where symmetry allows no splitting. The largest splitting found in the top 1 eV of the filled states is 0.19 eV, between −1.13 and −0.94 eV from the Fermi level, at a point near k = (0.22, 0.1, 0.25). Bands are paired in order of energy, which understates a splitting where they cross. By its symmetry, a current is unpolarised in every direction. Here k is in the reciprocal axes of the conventional cell."]}, "run_times": {"this_property": ["r²SCAN single point with band energies (8 atoms, 1,280 k-points, bands at 504 k-points, spin-polarised): 24 s on 16 vCPUs (Intel Xeon).", "r²SCAN single point, 2 runs (spin-polarised): 19 s (8 atoms, 576 k-points) and 28 s (16 atoms, 288 k-points) on 4 vCPUs (Intel Xeon).", "r²SCAN single point, 2 runs (16 atoms, 288 k-points, spin-polarised): 22 to 26 s each on 16 vCPUs (Intel Xeon).", "Together these used 22 vCPU-minutes."]}}